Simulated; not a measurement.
{"step": "Al(CH3)2* → Al(CH3)* + CH3*", "face": "Mo(110)", "about": "Part of a network of reactions for the thermal atomic layer deposition of Mo on itself. The slab was cut from the crystal at rev-vdW-DF2's lattice (a = 3.149 Å), and is 6.7 Å thick, with its lowest 50% of atoms held. In rev-vdW-DF2's tests of this slab with Cl, CO and an adatom, a finer k-mesh than the energies' moved an energy of adsorption by up to 0.03 eV (1.5%), a wider cell (where the site was the same) by 0.02 eV (0.8%), and more held layers by 0.02 eV (0.9%), where the percentages are of those energies' mean size. ", "method": "Plane-wave PAW DFT in our DFT code. rev-vdW-DF2 made the structures and vibrations, from starts that learned potentials proposed, and r²SCAN+rVV10, optB88-vdW and RPBE are single points on those structures. optB88-vdW is close kin to rev-vdW-DF2, so their agreement shows little, and RPBE has no dispersion, so it binds large fragments too weakly. A star marks what is adsorbed. Each fragment is alone in its cell on a clean face, where a film that grows is crowded and rough. Energies are electronic, with no zero-point energy unless they say so. The slab is Mo64, with its lowest 32 atoms held, in a cell of 1.12 nm² by 25 Å, with a dipole correction. Its k-mesh is 2×2 shifted for structures and 3×3 for energies, which are extrapolated from a Gaussian smearing of 0.2 eV. Each energy had a search for lower electronic states. rev-vdW-DF2's also tested for a magnet, and the other methods have spin only where it found one. Wavenumbers are with the slab held still, so by the reduced mass the stretch of a bond to one of its atoms is too low, by up to about half where that atom is much the lighter. Reactants and products are each at their lowest found, and apart, from runs that aren't among those timed here. Atoms count as bonded within 1.22 times the sum of their covalent radii plus 0.1 Å, and hollows of different stacking aren't told apart.", "search": "The learned potential PET-MAD began 18 scans and 40 guesses with the bonds half made, and refined the lowest, which it also tried at 24 other places. Another learned potential climbed from 32 copies of the lowest tops. DFT tried 3 of the lowest paths, and a lower one may exist. Moves between sites and conformers are taken to be faster than the step. One calculator jumped between all these structures, which is the likely cause of any warning on its trajectory's energy.", "known_errors": ["Against 15 barriers of small molecules on Ru, Rh, Ir and NiAl, derived from measurements (three are those of functionals that match molecular beams, one of them RPBE), the mean absolute error was 0.41 eV (46% of the mean size) in rev-vdW-DF2, 0.50 (55%) in r²SCAN+rVV10, 0.35 (39%) in optB88-vdW and 0.16 (18%) in RPBE. On average rev-vdW-DF2 put the 7 from the gas 0.56 eV (77%) too low, the 5 splittings on the surface 0.29 eV (31%) too low and the 3 recombinations 0.28 eV (22%) too high. In rev-vdW-DF2, 29 differences between them of over 0.2 eV (0.87 on average) were 58% off, and 86% had the right sign. So rev-vdW-DF2 missed our pass mark (0.2 eV and 25%, with differences under 50% off and 85% right in sign). RPBE met it. Trends between faces are barely tested. No measured case had a halogen, a precursor or a large ligand, or was on Mo or a silicide.", "In all 26 whole reactions that were checked against tabulated enthalpies (of metal halides, carbonyls and RuO₄), all four methods put the way from the gaseous precursor to the film too far uphill, by a mean 1.6 to 1.9 eV a molecule (47% to 57% of the mean size). Their spread doesn't show this error, and how it's shared among the steps is unknown.", "A random 162 steps were searched again on PET-MAD alone, about three times as hard and from another seed. In rev-vdW-DF2 its top was over 0.1 eV lower (about 14% of a typical barrier) in 24, and that much higher in 11. Only 10 of the lower ones were converged saddles that lead to the products, and those were at most 0.5 eV lower.", "As a test of the program alone, VASP made r²SCAN+rVV10 single points on the same structures for 1099 steps of smaller fragments without spin. Its barriers differed from our DFT code's by a mean 0.004 eV (0.6% of their mean size), and by at most 0.03."], "outcome": "On the lowest proposed path DFT found no saddle, and its start relaxed straight to the products. The top is no stationary point: DFT relaxed it with its reacting coordinates held where PET-MAD's path was highest, and with springs on any other bond within the adsorbate that was about to part.", "top_above_the_reactants_eV": {"rev-vdW-DF2": -0.04, "r²SCAN+rVV10": -0.1, "optB88-vdW": 0.05, "RPBE": 0.11, "range": "0.21 eV, of values near zero (0.15 eV without RPBE)"}, "reaction_energy_eV": {"rev-vdW-DF2": -0.7, "r²SCAN+rVV10": -0.75, "optB88-vdW": -0.63, "RPBE": -0.6, "range": "0.15 eV, 22% of their mean size (0.12 eV without RPBE)", "signs": "agree"}, "rates": {"about": "By transition-state theory, at kT/h over the highest in free energy of the top and the two sides, with no tunnelling, diffusion or count of equivalent paths. Where two fragments meet, a constant is per site, and is to be multiplied by both coverages. The adsorbate's atoms vibrate harmonically on a rigid slab, with imaginary modes and those under 50 cm⁻¹ raised to that, which understates the entropy of what is loosely bound.", "°C": [200, 300, 400], "forward": {"rev-vdW-DF2_zero_point_change_to_the_top_eV": -0.06, "rev-vdW-DF2_prefactor_over_the_top_at_300_°C_per_s": "1.1e+12", "log10_rate_constant_per_s": {"rev-vdW-DF2": [13.0, 12.9, 12.8], "r²SCAN+rVV10": [13.0, 13.1, 13.1], "optB88-vdW": [12.1, 12.1, 12.1], "RPBE": [11.5, 11.6, 11.6], "range": [1.5, 1.5, 1.5], "range_without_RPBE": [0.9, 1.0, 1.0]}}, "backward": {"rev-vdW-DF2_zero_point_change_to_the_top_eV": -0.03, "rev-vdW-DF2_prefactor_over_the_top_at_300_°C_per_s": "2.1e+12", "log10_rate_constant_per_s": {"rev-vdW-DF2": [5.5, 6.8, 7.6], "r²SCAN+rVV10": [4.9, 6.5, 7.6], "optB88-vdW": [5.4, 6.6, 7.5], "RPBE": [5.1, 6.4, 7.3], "range": [0.6, 0.4, 0.3], "range_without_RPBE": [0.6, 0.3, 0.1]}}}, "in_rev-vdW-DF2": {"apart": {"Al(CH3)2*": "Al to 4 Mo; C to 1 Mo", "Al(CH3)*": "Al to 4 Mo", "CH3*": "C to 3 Mo"}, "along_the_path": {"top": {"eV_against_the_top_on_the_structures_mesh": 0.0, "parting_Al1–C6_Å": 2.32, "bonded": "Al to 4 Mo; C to 3 Mo; H to 1 Mo (×2)"}, "after": {"eV_against_the_top_on_the_structures_mesh": -0.3, "parting_Al1–C6_Å": 3.13, "bonded": "Al to 3 Mo; C to 3 Mo; H to 1 Mo"}}, "at_the_top": {"bonds_to_the_slab_Å": {"Al1–Mo(s)": [2.63, 2.66, 2.87, 3.14], "C6–Mo(s)": [2.35, 2.49, 2.61], "H8–Mo(s)": [2.12], "H9–Mo(s)": [2.11]}, "own_bonds_Å": {"Al1–C2": 1.97, "C2–H3": 1.1, "C2–H4": 1.1, "C2–H5": 1.1, "Al1–C6": 2.32, "C6–H7": 1.11, "C6–H8": 1.15, "C6–H9": 1.15}, "bader_charge_e": -0.0, "bader_charges_e": {"Al1": 1.41, "C2": -0.72, "H3": 0.0, "H4": 0.0, "H5": 0.01, "C6": -0.72, "H7": 0.05, "H8": -0.02, "H9": -0.03}, "work_function_eV": {"clean": 4.84, "with_it": 4.49}, "d_band_centre_of_the_bonded_atoms_when_clean_eV": -0.21, "largest_move_of_a_slab_atom_Å": 0.11, "wavenumbers_cm-1": "149i 55 88 99 135 164 211 239 258 370 542 620 626 637 702 1130 1168 1303 1393 1402 1468 2357 2417 2862 2933 3011 3015", "structure_Å": "Al1 0.00 0.00 2.09; C2 0.28 0.16 4.03; H3 -0.35 0.94 4.48; H4 0.08 -0.79 4.55; H5 1.33 0.43 4.21; C6 -2.27 -0.43 1.89; H7 -2.00 -0.44 2.97; H8 -2.97 -1.34 1.91; H9 -2.95 0.50 1.85; Mo(s) 1.57 -1.25 0.05; Mo(s) 0.69 1.38 -0.04; Mo(s) -1.11 -1.29 0.04; Mo(s) -2.07 1.29 0.11; Mo(s) -3.89 -1.23 0.01"}}, "notes": ["In rev-vdW-DF2, r²SCAN+rVV10 the top lies below the reactants or the products, so the barrier is only the rise to the higher of those."], "run_times": ["a search for a fragment's poses with the learned potential PET-MAD (73 atoms): 312 s on 16 vCPUs (Intel Xeon).", "a search for a step's saddles with the learned potential PET-MAD (73 atoms): 486 s on 16 vCPUs (AMD EPYC).", "rev-vdW-DF2 search for a saddle and its ends in our DFT code, with the learned potential PET-MAD choosing the steps, 2 runs (73 atoms): 930 to 4,125 s each on 16 vCPUs (Intel Xeon).", "rev-vdW-DF2 relaxation of a slab in our DFT code (64 atoms): 29 s on 16 vCPUs (AMD EPYC).", "rev-vdW-DF2 single point on a slab in our DFT code, with a search for lower electronic states, 3 runs (64 to 73 atoms): 20 to 1,033 s each on 16 vCPUs (AMD EPYC, Intel Xeon).", "r²SCAN+rVV10 single point on a slab in our DFT code, with a search for lower electronic states, 2 runs (64 to 73 atoms): 166 to 185 s each on 16 vCPUs (AMD EPYC).", "optB88-vdW single point on a slab in our DFT code, with a search for lower electronic states, 2 runs (64 to 73 atoms): 41 to 99 s each on 16 vCPUs (AMD EPYC, Intel Xeon).", "RPBE single point on a slab in our DFT code, with a search for lower electronic states, 2 runs (64 to 73 atoms): 45 s each on 16 vCPUs (AMD EPYC).", "searches for saddles and their ends with a learned potential, and not DFT (73 atoms): 31 s on one shared H100.", "rev-vdW-DF2 force constants of an adsorbate by finite differences in our DFT code, 2 runs (73 atoms): 490 to 2,272 s each on 16 vCPUs (Intel Xeon)."]}